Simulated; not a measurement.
{"formula": "NaV2Cl6", "space_group": "C2/m", "property": "relaxed structure and formation energy", "method": {"name": "r²SCAN+U (U = 1 eV on V)", "program": "dft", "known_error": "On oxides and halides with a U in our tests, it missed measured formation enthalpies by 0.03 eV per atom and volumes by 1% on average. Its competing phases and elements may have used any of our builds. Put on one zero, their energies agreed within 0.13 meV per atom in nine of ten, but about one magnetic run in fifty ended in another state."}, "notes": ["A learned potential took the relaxation's first steps, and DFT finished it. No distortion of lower symmetry was looked for, except any that an order of spins or orbitals brings, so the crystal may be unstable against one.", "The hull is built from a list of measured and predicted phases of these elements, in the same method. Most of those were relaxed by a learned potential and then loosely by DFT, which in a few left the potential's cell as it was.", "The energies of the metals with a U, and of O₂, F₂ and Cl₂, each have a shift that is fitted to measured formation enthalpies.", "A label such as Cl1 counts that element's sites, in the structure's order.", "The formation energy is relative to bcc Na, V's fitted energy and Cl₂'s fitted energy.", "Our list of phases has no other structure of this formula, so none was compared.", "r²SCAN+U can choose the wrong magnetic order, or give one to a crystal that really has none.", "With a U, an order of the d orbitals can distort a crystal far more than it really does."], "caution": "Some of these results are doubtful; see the notes after them.", "structure": {"cell": {"a": 6.244, "b": 10.917, "c": 6.129, "beta": 90.12}, "sites": [["Na", "2a", 0, 0, 0], ["V", "4h", 0, 0.3344, 0.5], ["Cl", "4i", 0.363, 0, 0.2742], ["Cl", "8j", 0.1792, 0.1791, 0.7243]], "relaxed_in": "r²SCAN+U (U = 1 eV on V)", "before_relaxation": {"source": "a calculated one from the Alexandria database", "space_group": "P-31m", "cell": {"a": 6.257, "c": 6.276}, "sites": [["Na", "1a", 0, 0, 0], ["V", "2d", "1/3", "2/3", 0.5], ["Cl", "6k", 0.3597, 0, 0.2809]]}}, "values": {"formation_energy_eV_per_atom": -1.671, "energy_above_hull_meV_per_atom": 0, "band_gap_eV": 0.0, "states_at_fermi_level_per_eV_per_atom": 0.31, "unenhanced_sommerfeld_coefficient_mJ_per_K2_per_mol_of_atoms": 0.74, "density_g_per_cm3": 2.68, "volume_Å3_per_atom": 23.21, "magnetic_order": "ferromagnetic", "kind_of_order_is_decided_in_this_method": false, "net_moment_μB_per_formula_unit": 5.0, "dimensions_of_bonding": 3, "is_polar": false, "nearest_neighbours_Å": {"V–Cl": 2.43, "Na–Cl": 2.82}, "neighbours": {"Na": "6 Cl at 2.82 Å [NaCl₆ octahedron]", "V": "6 Cl (2 at 2.43, 2 at 2.44 and 2 at 2.45 Å) [VCl₆ octahedron, angles 84 to 94°]", "Cl1": "2 V at 2.43 Å (96° apart) and 1 Na at 2.82 Å", "Cl2": "2 V at 2.44 and 2.45 Å (96° apart) and 1 Na at 2.82 Å"}, "shortest_distances_of_other_pairs_Å": {"V–V": 3.62}, "lowest_mixture_of_other_formulas": [{"formula": "VCl3", "space_group": "P-1", "share_of_atoms": 0.444, "formation_energy_eV_per_atom": -1.493, "structure_is_from": "the Materials Project"}, {"formula": "VCl2", "space_group": "P-3m1", "share_of_atoms": 0.278, "formation_energy_eV_per_atom": -1.615, "structure_is_from": "the Materials Project"}, {"formula": "Na6VCl8", "space_group": "Fm-3m", "share_of_atoms": 0.278, "formation_energy_eV_per_atom": -1.996, "structure_is_by_analogy": true}], "energy_above_that_mixture_meV_per_atom": -4}, "notes_on_the_results": {"notes": ["The states at the Fermi level are averaged over about 0.1 eV. Its bands overlap so little that this average may be what gives it most of them, so they and the Sommerfeld coefficient are only rough.", "The crystal's structure is within 0.1 Å of space group P-31m.", "The crystal's relaxation began in space group P-31m with 9 atoms in the primitive cell, and didn't keep that symmetry.", "Through its 6 Cl, Na shares corners with 12 V. Through its 6 Cl, V shares edges with 3 V, and corners with 6 Na.", "The magnetic order is undecided, since the lowest states are too close to rank with confidence.", "Occupations of the d shells' natural orbitals, out of 1 for each spin, with U = 1 eV on V: V, majority 0.99 × 2, 0.57, 0.22, 0.21 and minority 0.17 × 2, 0.05 × 2, 0.04.", "The electrons with a U may settle in several states, and this is the lowest that a search found in this cell. The orbitals with a U have less symmetry than the starting structure, and the atoms were free to follow.", "Any gap is under 0.05 eV, as the valence and conduction bands touch or nearly do.", "The crystal comes out as a metal with its U, which suits insulators: a U favours moments, and an order of charges or orbitals that would open a gap can be missed."]}, "run_times": {"relaxation_and_ground_state": ["The learned potential PET-OMat, first guess at the structure, which DFT may not use (9 atoms): 7 s on 4 vCPUs (AMD EPYC).", "r²SCAN+U single point, 9 runs (9 atoms): from 10 s (4×4×4 k-mesh, spin-polarised) to 64 s (128 k-points, spin-polarised, light settings) on 4 vCPUs (Intel Xeon), summing to 4.0 min.", "r²SCAN+U single point, 14 runs (spin-polarised, light settings): from 10 s (18 atoms, 80 k-points) to 62 s (36 atoms, 48 k-points) on 16 vCPUs, summing to 4.4 min.", "r²SCAN+U search for the lowest filling of the orbitals, 3 runs (9 atoms, 3×3×3 k-mesh, spin-polarised, light settings): 21 s to 4.0 min each on 4 vCPUs (Intel Xeon), summing to 6.8 min.", "r²SCAN+U relaxation, 8 runs (spin-polarised): from 21 s (9 atoms, 180 k-points, 4 steps) to 8.2 min (36 atoms, 48 k-points, 11 steps) on 16 vCPUs, summing to 18 min.", "r²SCAN+U single point with band energies, 3 runs (9 atoms, 8×8×8 k-mesh, spin-polarised): from 15 s (bands at 15 k-points) to 27 s (bands at 50 k-points) on 16 vCPUs, summing to 67 s.", "Together these used 7.0 vCPU-hours."]}}